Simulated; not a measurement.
{"formula": "Pb2PdCl6", "space_group": "P2_1/c", "property": "phonon spectrum", "method": {"name": "harmonic phonons by finite displacements in r²SCAN+rVV10", "program": "The DFT code for the forces and phonopy 4.13 for the interpolation, with our own scripts for the force constants and sums", "known_error": "In our tests of r²SCAN on insulators without moments, the highest optical frequency at Γ, without any longitudinal shift, was typically 1.3% from the measured one (91 crystals) and the entropy at 298 K 1.2% (62), with nine in ten within about 6 and 4%, but one soft polar mode was 30% too low."}, "notes": ["The force constants are from frozen waves at 8 distinct wavevectors, on a superlattice that is at least 12 Å across.", "The LO–TO splitting is from Born charges and ε∞ found by perturbation theory with r²SCAN.", "The optical frequencies at Γ are without the shift of the longitudinal modes.", "The sums over the modes are given whether or not the crystal survives to each temperature, and leave out anharmonicity and thermal expansion.", "An instability between the calculated wavevectors could be missed, as could a weak one to a uniform strain.", "The Debye temperature is that of a Debye spectrum with the same mean frequency, and can lie far from the usual one, which rests on the sound waves.", "The dispersion's lines are in the reciprocal axes of the conventional cell, and run from Γ up to the wave that doubles the primitive cell. A point with * is interpolated, which is least sure for the lowest branches, and can make a real mode imaginary. At ζ = 0 the longitudinal modes have their shift for that direction.", "Wavevectors q are in the reciprocal axes of the conventional cell.", "The vibrations are calculated without spin–orbit coupling, which can shift them with such heavy atoms.", "The remaining notes are on the crystal's structure and ground state.", "In our tests on compounds of Rh, Ir, Pd, Pt or Au with oxygen or a halogen, the gap in r²SCAN+rVV10 was typically 30 to 50% narrower than HSE06's, which may itself be too wide."], "structure": {"cell": {"a": 8.964, "b": 6.192, "c": 8.146, "beta": 90.85}, "sites": [["Pb", "4e", 0.2785, 0.0508, 0.6208], ["Pd", "2a", 0, 0, 0], ["Cl", "4e", 0.0487, 0.1923, 0.3483], ["Cl", "4e", 0.2457, 0.6106, 0.4717], ["Cl", "4e", 0.4385, 0.1369, 0.3282]], "relaxed_in": "r²SCAN+rVV10", "starting_structure": "a calculated one from the Materials Project"}, "values": {"has_imaginary_modes": false, "highest_frequency_cm-1": 332, "optical_frequencies_at_gamma_cm-1": [34, 36, 41, 44, 46, 46, 50, 57, 58, 63, 64, 68, 69, 78, 81, 84, 89, 93, 94, 107, 112, 113, 115, 123, 123, 125, 134, 136, 138, 149, 150, 157, 165, 167, 174, 177, 193, 196, 197, 200, 206, 217, 233, 266, 267, 286, 301, 316, 318, 321, 328], "highest_longitudinal_frequency_at_gamma_cm-1": 332, "frequencies_at_zone_boundary_cm-1": {"q = (1/2, 0, 0)": [26, 28, 28, 30, 38, 42, 43, 48, 50, 53, 54, 54, 60, 60, 70, 78, 79, 83, 87, 90, 93, 98, 98, 102, 116, 120, 121, 122, 123, 136, 137, 145, 147, 152, 157, 165, 181, 186, 188, 189, 193, 196, 204, 207, 228, 242, 266, 267, 286, 301, 316, 321, 323, 329], "q = (1/2, 1/2, 1/2)": [27, 27, 31, 31, 37, 37, 44, 44, 55, 55, 64, 64, 71, 71, 72, 72, 80, 80, 81, 81, 96, 96, 99, 99, 103, 103, 125, 125, 125, 125, 140, 140, 150, 150, 157, 157, 183, 183, 189, 189, 192, 192, 216, 216, 220, 220, 267, 267, 294, 294, 318, 318, 326, 326], "q = (0, 1/2, 0)": [28, 28, 32, 32, 39, 39, 51, 51, 56, 56, 60, 60, 70, 70, 72, 72, 79, 79, 86, 86, 93, 93, 99, 99, 106, 106, 115, 115, 123, 123, 146, 146, 155, 155, 164, 164, 176, 176, 185, 185, 192, 192, 213, 213, 227, 227, 267, 267, 293, 293, 318, 318, 328, 328], "q = (0, 0, 1/2)": [28, 28, 34, 34, 43, 43, 50, 50, 53, 53, 60, 60, 66, 66, 72, 72, 77, 77, 79, 79, 92, 92, 114, 114, 116, 116, 122, 122, 129, 129, 139, 139, 161, 161, 165, 165, 169, 169, 186, 186, 196, 196, 206, 206, 229, 229, 267, 267, 292, 292, 317, 317, 327, 327], "q = (0, 1/2, 1/2)": [28, 28, 32, 32, 40, 40, 49, 49, 57, 57, 60, 60, 62, 62, 74, 74, 78, 78, 90, 90, 96, 96, 97, 97, 107, 107, 115, 115, 124, 124, 148, 148, 153, 153, 162, 162, 169, 169, 186, 186, 195, 195, 220, 220, 222, 222, 267, 267, 293, 293, 318, 318, 326, 326], "q = (1/2, 0, 1/2)": [32, 32, 37, 37, 39, 39, 44, 44, 57, 57, 60, 60, 67, 67, 70, 70, 73, 73, 81, 81, 94, 94, 107, 107, 115, 115, 120, 120, 132, 132, 146, 146, 153, 153, 163, 163, 180, 180, 185, 185, 196, 196, 206, 206, 228, 228, 267, 267, 292, 292, 319, 319, 327, 327], "q = (1/2, 1/2, 0)": [32, 32, 37, 37, 38, 38, 42, 42, 58, 58, 60, 60, 69, 69, 74, 74, 82, 82, 88, 88, 90, 90, 98, 98, 105, 105, 118, 118, 126, 126, 144, 144, 152, 152, 162, 162, 180, 180, 184, 184, 194, 194, 213, 213, 225, 225, 267, 267, 293, 293, 318, 318, 328, 328]}, "dispersion_cm-1": {"(ζ, 0, 0)": {"ζ = 0": [0, 0, 0, 34, 36, 41, 44, 46, 49, 50, 58, 63, 64, 68, 69, 78, 81, 84, 86, 89, 93, 94, 107, 112, 113, 115, 123, 123, 125, 134, 137, 138, 150, 154, 157, 165, 174, 177, 186, 193, 196, 197, 200, 206, 233, 242, 266, 267, 286, 301, 316, 321, 323, 329], "ζ = 1/4*": [15, 17, 28, 33, 34, 40, 43, 45, 46, 51, 55, 63, 63, 65, 73, 75, 79, 84, 84, 90, 93, 96, 102, 108, 115, 118, 122, 123, 124, 134, 137, 142, 148, 153, 157, 165, 176, 184, 187, 191, 195, 196, 202, 206, 231, 242, 266, 267, 286, 301, 316, 321, 323, 329], "ζ = 1/2": [26, 28, 28, 30, 38, 42, 43, 48, 50, 53, 54, 54, 60, 60, 70, 78, 79, 83, 87, 90, 93, 98, 98, 102, 116, 120, 121, 122, 123, 136, 137, 145, 147, 152, 157, 165, 181, 186, 188, 189, 193, 196, 204, 207, 228, 242, 266, 267, 286, 301, 316, 321, 323, 329]}, "(0, ζ, 0)": {"ζ = 0": [0, 0, 0, 34, 36, 42, 44, 45, 47, 50, 57, 63, 64, 66, 68, 78, 79, 81, 89, 89, 94, 95, 107, 113, 115, 116, 123, 123, 125, 134, 136, 138, 149, 157, 165, 167, 174, 177, 183, 194, 196, 197, 200, 207, 217, 233, 266, 267, 286, 301, 317, 319, 328, 328], "ζ = 1/4*": [21, 23, 30, 36, 38, 40, 42, 44, 51, 56, 60, 62, 63, 69, 71, 76, 76, 84, 86, 88, 90, 93, 102, 109, 110, 115, 116, 118, 125, 125, 143, 143, 152, 154, 163, 169, 173, 179, 180, 188, 194, 197, 200, 220, 221, 228, 267, 268, 288, 298, 317, 318, 328, 328], "ζ = 1/2": [28, 28, 32, 32, 39, 39, 51, 51, 56, 56, 60, 60, 70, 70, 72, 72, 79, 79, 86, 86, 93, 93, 99, 99, 106, 106, 115, 115, 123, 123, 146, 146, 155, 155, 164, 164, 176, 176, 185, 185, 192, 192, 213, 213, 227, 227, 267, 267, 293, 293, 318, 318, 328, 328]}, "(0, 0, ζ)": {"ζ = 0": [0, 0, 0, 34, 36, 41, 44, 46, 50, 53, 58, 61, 63, 64, 69, 78, 81, 83, 84, 89, 93, 94, 112, 113, 115, 117, 123, 123, 125, 134, 138, 139, 150, 157, 165, 166, 174, 177, 182, 193, 196, 197, 202, 206, 218, 233, 266, 267, 286, 301, 316, 319, 321, 331], "ζ = 1/4*": [16, 19, 30, 35, 40, 40, 42, 47, 53, 56, 58, 59, 64, 66, 70, 76, 79, 81, 82, 86, 91, 93, 113, 113, 116, 118, 122, 123, 126, 132, 139, 140, 154, 158, 164, 166, 171, 178, 181, 191, 195, 196, 205, 206, 222, 233, 266, 267, 287, 298, 316, 318, 323, 330], "ζ = 1/2": [28, 28, 34, 34, 43, 43, 50, 50, 53, 53, 60, 60, 66, 66, 72, 72, 77, 77, 79, 79, 92, 92, 114, 114, 116, 116, 122, 122, 129, 129, 139, 139, 161, 161, 165, 165, 169, 169, 186, 186, 196, 196, 206, 206, 229, 229, 267, 267, 292, 292, 317, 317, 327, 327]}}, "density_of_states": {"bin_width_cm-1": 20, "percent_of_modes": [1, 9, 10, 12, 9, 9, 6, 8, 5, 9, 4, 4, 0, 4, 4, 3, 4]}, "mean_frequency_cm-1": 140, "mean_frequency_by_element_cm-1": {"Pb": 58, "Pd": 152, "Cl": 165}, "debye_temperature_of_the_mean_frequency_K": 268, "widest_gap_cm-1": 23, "branch_groups": [{"branches": 46, "range_cm-1": [0, 242], "kinetic_energy_percent": {"Cl": 64, "Pb": 26}}, {"branches": 2, "range_cm-1": [265, 268], "kinetic_energy_percent": {"Cl": 100}}, {"branches": 2, "range_cm-1": [286, 301], "kinetic_energy_percent": {"Cl": 99}}, {"branches": 4, "range_cm-1": [316, 332], "kinetic_energy_percent": {"Cl": 59, "Pd": 41}}], "zero_point_energy_meV_per_atom": 26.0, "vibrational_free_energy_meV_per_atom": {"50 K": 25, "100 K": 18, "200 K": -8, "298 K": -45, "600 K": -203, "1000 K": -471}, "vibrational_entropy_J_per_K_mol_atoms": {"50 K": 7.7, "100 K": 17.6, "200 K": 31.7, "298 K": 40.9, "600 K": 57.9, "1000 K": 70.5}, "isochoric_heat_capacity_J_per_K_mol_atoms": {"50 K": 10.8, "100 K": 17.7, "200 K": 22.4, "298 K": 23.7, "600 K": 24.6, "1000 K": 24.8}, "isochoric_specific_heat_at_298_K_J_per_g_K": 0.291, "mean_on_site_force_constant_N_per_m": {"Pb": 53, "Pd": 221, "Cl": 70}, "rms_displacement_along_one_axis_at_298_K_Å": {"Pb": 0.145, "Pd": 0.118, "Cl": 0.149}, "rms_displacement_along_one_axis_at_0_K_Å": {"Pb": 0.042, "Pd": 0.042, "Cl": 0.063}, "rms_displacement_by_axis_at_298_K_Å": {"Pb": {"a": 0.14, "b": 0.151, "c": 0.145}, "Pd": {"a": 0.12, "b": 0.118, "c": 0.114}, "Cl": {"a": 0.135, "b": 0.152, "c": 0.157}}}, "ground_state": {"method": "r²SCAN+rVV10", "program": "dft", "energy_above_hull_meV_per_atom": 4, "magnetic_order": "none"}, "notes_on_the_results": {"notes": ["The zone's boundary is listed only where a wave doubles the cell. The softest mode there has 85% of its kinetic energy on Pb and 15% on Cl, and moves the atoms mostly along c. Pb moves furthest."]}, "run_times": {"this_property": ["r²SCAN+rVV10 single point, 132 runs: from 10 s (18 atoms, 64 k-points) to 57 s (36 atoms, 32 k-points) on 16 vCPUs, summing to 69 min.", "r²SCAN DFPT permittivity and Born charges with their ground state (18 atoms, 36 k-points, further k-points of its own for the field's response): 37 s on 16 vCPUs (AMD EPYC).", "phonopy, phonon spectrum and thermal properties from given force constants (18 atoms): 4 s on 4 vCPUs (AMD EPYC).", "phonopy, phonon density of states from given force constants (18 atoms): 3 s on 4 vCPUs (AMD EPYC).", "phonopy, phonon dispersion from given force constants (18 atoms): 2 s on 4 vCPUs (AMD EPYC).", "Together these used 19 vCPU-hours."]}}